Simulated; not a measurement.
{"formula": "CaB2S4", "space_group": "R-3", "property": "relaxed structure and formation energy", "method": {"name": "r²SCAN", "program": "dft", "known_error": "On compounds other than oxides and halides in our tests, it missed measured formation enthalpies by 0.06 eV per atom and volumes by 1.6% on average. Its competing phases and elements may have used any of our builds. Put on one zero, their energies agreed within 0.13 meV per atom in nine of ten, but about one magnetic run in fifty ended in another state."}, "notes": ["A learned potential took the relaxation's first steps, and DFT finished it. No distortion of lower symmetry was looked for, except any that an order of spins or orbitals brings, so the crystal may be unstable against one.", "The hull is built from a list of measured and predicted phases of these elements, in the same method. Most of those were relaxed by a learned potential and then loosely by DFT, which in a few left the potential's cell as it was.", "A label such as Ca1 counts that element's sites, in the structure's order.", "The formation energy is relative to fcc Ca, α-rhombohedral B and orthorhombic S₈.", "The gap in r²SCAN is typically 20 to 30% too narrow, by our tests."], "values": {"formation_energy_eV_per_atom": -1.019, "energy_above_hull_meV_per_atom": 41, "cohesive_energy_eV_per_atom": 4.77, "band_gap_eV": 3.19, "gap_is_direct": true, "least_direct_gap_eV": 3.19, "density_g_per_cm3": 2.15, "volume_Å3_per_atom": 20.92, "magnetic_order": "none", "dimensions_of_bonding": 3, "is_polar": false, "nearest_neighbours_Å": {"B–S": 1.79, "Ca–S": 2.9}, "neighbours": {"Ca1": "6 S at 2.90 Å [CaS₆ octahedron, angles 81 to 99°]", "Ca2": "9 S (3 at 2.96, 3 at 3.20 and 3 at 3.53 Å)", "B": "3 S (1 at 1.79 and 2 at 1.81 Å)", "S1": "2 B at 1.81 Å (113° apart) and 1 Ca at 3.53 Å", "S2": "1 B at 1.79 Å and 3 Ca (1 at 2.90, 1 at 2.96 and 1 at 3.20 Å)"}, "shortest_distances_of_other_pairs_Å": {"Ca–Ca": 3.92}, "lowest_mixture_of_other_formulas": [{"formula": "B2S3", "space_group": "Cm", "share_of_atoms": 0.714, "formation_energy_eV_per_atom": -0.5, "structure_is_from": "our own calculations"}, {"formula": "CaS", "space_group": "Fm-3m", "share_of_atoms": 0.286, "formation_energy_eV_per_atom": -2.461, "structure_is_from": "the Materials Project"}], "energy_above_that_mixture_meV_per_atom": 41}, "structure": {"cell": {"a": 8.559, "c": 20.776}, "sites": [["Ca", "3a", 0, 0, 0], ["Ca", "6c", 0, 0, 0.1886], ["B", "18f", 0.0382, 0.2197, 0.583], ["S", "18f", 0.0406, 0.2353, 0.4128], ["S", "18f", 0.0456, 0.2743, 0.9079]], "relaxed_in": "r²SCAN", "before_relaxation": {"source": "a guess, made by putting other elements into another crystal's structure, and relaxing or resizing it with learned potentials", "space_group": "R-3", "cell": {"a": 8.551, "c": 21.469}, "sites": [["Ca", "3a", 0, 0, 0], ["Ca", "6c", 0, 0, 0.1853], ["B", "18f", 0.04, 0.2213, 0.5814], ["S", "18f", 0.0424, 0.2359, 0.4152], ["S", "18f", 0.0446, 0.27, 0.9081]]}}, "notes_on_the_results": {"notes": ["Through its 6 S, Ca1 shares faces with 2 Ca, and corners with 6 Ca (Ca–S–Ca 143°) and 6 B. Through its 9 S, Ca2 shares a face with 1 Ca, edges with 3 Ca and 3 B, and corners with 3 Ca and 6 B. Through its 3 S, B shares an edge with 1 Ca, and corners with 3 Ca and 2 B (B–S–B 113°).", "Another structure of this formula, one built by analogy with a form of CaGa₂S₄, in space group Cccm, lies 41 meV per atom below the crystal. That structure has a formation energy of −1.059 eV per atom and 18.0 Å³ per atom, and is listed with 14 atoms in its primitive cell. On its own mesh of k-points, that structure's gap is 2.5 eV in r²SCAN.", "The relaxed crystal is itself among the listed phases, one built by analogy with a form of SrB₂S₄.", "No moments survive from a start with parallel spins.", "The band gap is direct, at the zone-boundary point k = (0, 0.5, 1). Here k is in the reciprocal axes of the conventional cell."]}, "run_times": {"relaxation_and_ground_state": ["The learned potential PET-MAD, first guess at the structure, which DFT may not use (21 atoms): 9 s on 4 vCPUs (Intel Xeon).", "r²SCAN single point (21 atoms, 3×3×3 k-mesh, spin-polarised): 15 s on 4 vCPUs (AMD EPYC).", "r²SCAN single point (21 atoms, 98 k-points): 5 s on 16 vCPUs (AMD EPYC).", "r²SCAN relaxation (21 atoms, 3×3×3 k-mesh, 7 steps): 7 s on 16 vCPUs (AMD EPYC).", "r²SCAN single point with band energies, 2 runs (21 atoms, 3×3×3 k-mesh): 10 s (bands at 24 k-points) and 11 s (bands at 44 k-points) on 16 vCPUs (AMD EPYC).", "Together these used 10 vCPU-minutes."]}}